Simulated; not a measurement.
{"formula": "Sr2Au", "space_group": "Pnma", "property": "plasma frequency and Fermi velocity", "method": {"name": "r²SCAN", "program": "The DFT code and BoltzTraP2 26.3.1", "known_error": "In our tests on 28 metals, its plasma frequencies missed the measured ones by 13% in the median and were mostly too high, most of all in the magnets Fe and FeSn, at 1.7 and 2.6 times the measured."}, "notes": ["BoltzTraP2 interpolated the bands from 1547 irreducible k-points. The sums over the Fermi surface are at 300 K, without spin–orbit coupling. The plasma frequency is Drude's, unscreened. All electrons are taken to have one mean free path λ, which isn't calculated. Correlations that make electrons heavier are left out."], "caution": "The crystal's structure or ground state is in some doubt; see the notes after the results.", "structure": {"cell": {"a": 8.358, "b": 4.95, "c": 10.113}, "sites": [["Sr", "4c", 0.0158, 0.25, 0.163], ["Sr", "4c", 0.1432, 0.25, 0.575], ["Au", "4c", 0.2485, 0.25, 0.89]], "relaxed_in": "r²SCAN", "starting_structure": "a calculated one from the Alexandria database"}, "values": {"plasma_frequency_eV": 2.26, "rms_fermi_velocity_1e5_m_per_s": 2.97, "resistivity_times_mean_free_path_1e-16_ohm_m2": 31.6, "lowest_plasma_frequency_eV": 1.93, "highest_plasma_frequency_eV": 2.6, "resistivity_times_mean_free_path_along_best_axis_1e-16_ohm_m2": 25.6, "resistivity_times_mean_free_path_along_worst_axis_1e-16_ohm_m2": 39.2}, "ground_state": {"method": "r²SCAN", "program": "dft", "energy_above_hull_meV_per_atom": 38, "magnetic_order": "none"}, "notes_on_the_results": {"notes": ["The plasma frequency is 2.60 eV along b, 2.22 along c and 1.93 along a, with a root mean square of 2.26. On their own k-mesh, these sums have 0.77 states per eV and atom at the Fermi level.", "The resistivity times λ is 25.6 × 10⁻¹⁶ Ω m² along b, 33.1 along c and 39.2 along a, with a harmonic mean of 31.6.", "The remaining notes are on the crystal's structure and ground state.", "Another structure of this formula, one built by analogy with a form of SrCaAu, in space group Pbca, lies 38 meV per atom below the crystal."]}, "run_times": {"this_property": ["r²SCAN single point with band energies, 10 runs (12 atoms, 108 k-points): from 13 s (bands at 99 k-points) to 75 s (bands at 774 k-points) on 16 vCPUs (Intel Xeon), summing to 6.1 min.", "BoltzTraP2, band interpolation and Boltzmann transport, 5 runs (12 atoms, 8 bands): from 2 s (99 irreducible k-points) to 18 s (1,547 irreducible k-points) on 4 vCPUs (AMD EPYC), summing to 34 s.", "Together these used 1.7 vCPU-hours."]}}